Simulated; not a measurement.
{"material": "HfO2 with Lu on 3.12% of the cation sites and Ta on 3.12% of the cation sites, stress-free", "series": ["Fluorite oxides with 1 Lu on cation sites and 1 Ta on cation sites, in a cell of 32 formula units, stress-free: the host changes", "HfO2 with 1 X on cation sites and 1 Ta on cation sites, in a cell of 32 formula units, stress-free: the element X changes", "HfO2 with n Lu on cation sites and n Ta on cation sites, in a cell of 32 formula units, stress-free: the number n changes"], "method": "Plane-wave PAW DFT in our DFT code, with static nuclei, in a neutral periodic cell of 32 formula units, Hf30LuTaO64. Structures were searched with the learned potential PET-MAD, which also proposed the steps, and relaxed on r²SCAN+rVV10's forces at the k-point (¼, ¼, ¼). Values in r²SCAN, PBEsol and LDA are each relaxed again in that functional, on its own lattice, and HSE06's are single points on the r²SCAN+rVV10 structures. Energies, gaps and charges are taken on four k-points that include Γ, after a search for lower electronic states, which also tries spin in the main method, and in the others if the gap is narrow. A gap is between the last filled and the first empty level there, a defect's included. The smooth cutoff is centred at 570 eV, or 510 eV in HSE06. The cell's edges are free and its angles held. The polar phase's long axis is a, its polar and spacer layers alternate along b, and its polar axis is c. Space groups are those of the pure oxides. The starting state was tested for a plateau by relaxing its atoms further, towards 0.001 eV/Å, and then its cell if they moved, and any fall of over 0.5 meV per formula unit was kept. The reversed states and any minimum on a route weren't tested so. The cations are in one fixed quasi-random arrangement. Coordinations are Hoppe's effective ones, with their weighted bond lengths. The dopants' and vacancies' sites aren't searched again in the reversed state, so it can differ in energy. Uniform reversal is a climbing elastic band on which the rows of anions along c are held in step, as is the ions' net shift along a and b. The atoms are otherwise free. A barrier is its top over the starting state. That top wasn't tested for a second unstable direction, so a lower way may lie beside it. The polarisation is half the charge that a reversal moves along c, by Berry phases. Those phases, and the images' and the reversed state's energies, are at (¼, ¼, ¼). The steepest slope is the field along c at which the band's own path would run downhill throughout. Nothing is relaxed in a field, so it only estimates the intrinsic coercive field. Real films switch by nuclei and moving walls, at lower fields. The free path holds no atoms, and its barrier depends on the cell's size. It was searched with PET-MAD, on which its way between the saddles rests. The other methods have only the saddle that is highest in the main one.", "known_errors": ["The checks against measurements give mean differences, for r²SCAN+rVV10 unless another method is named. Our marks were set beforehand. A value's is in brackets, and changes between compositions or stresses have to be within 50% of their size, with 80% going the right way.", "The polarisation by the tetragonal route, against spontaneous ones inferred from Y-doped HfO2 films: 12% off on 3 values (mark 20%). This met our marks.", "That polarisation, against √3 times the remanent one of (111) HfO2 films with Ce, Y or Zr: 2.1 times as large on 5 values (mark 20%); the changes are 46% off; 2 of 2 go the right way. This missed our marks. A remanent value counts only the part of a film that is polar and switches.", "The steepest slope of a uniform reversal's energy against its polarisation, on the route where it's least, against the coercive fields along c of (111) HfO2 films with Ce, Y or Zr: 7.7 times as large on 5 values (mark 50%). This missed our marks. Films switch by nuclei and moving walls.", "Barriers have no measured values. Other dopants weren't checked, nor the effects of vacancies or strain.", "VASP's r²SCAN+rVV10 differs by 4% on 22 barriers (of 74 meV per formula unit on average).", "In undoped crystals, on 24 barriers (of 106 meV per formula unit on average), the differences from the RPA are 5% for r²SCAN+rVV10, 7% for r²SCAN, 5% for PBEsol, 9% for LDA and 12% for HSE06.", "The free path is searched twice, the second time harder, and the lower sound one is kept. ", "Our DFT code warns that the Berry phases' mesh is coarse, but 2×2×4 k-points changed 15 polarisations by 0.3% at most.", "Another quasi-random arrangement of the dopants changed 48 uniform barriers by 11% on average, and 37 meV per formula unit at most."], "starting_state": {"r²SCAN+rVV10": {"a_b_c_A": [5.233, 5.021, 5.046], "volume_per_cation_site_A3": 33.14, "by_element": {"Lu": {"coordination": 6.8, "bond_A": 2.225, "bader_charge_e": 2.22}, "Hf": {"coordination": 6.8, "bond_A": 2.131, "bader_charge_e": 2.73}, "Ta": {"coordination": 6.6, "bond_A": 2.046, "bader_charge_e": 3.04}, "O": {"coordination": 3.4, "bond_A": 2.129, "bader_charge_e": -1.36}}, "mean_anion_shifts_from_fluorite_A": {"tetragonal_along_a": 0.351, "polar_along_c": 0.286, "antipolar_along_c": 0.285}}, "gap_eV": {"r²SCAN+rVV10": 4.19, "HSE06": 5.36}}, "uniform_reversal": {"by the tetragonal structure": {"motion": "The threefold oxygens go back through their fluorite sites, and the same layers end polar.", "barrier_meV_per_formula_unit": {"r²SCAN+rVV10": 81.6, "r²SCAN": 86.0, "PBEsol": 76.3, "LDA": 74.6, "HSE06": 75.1}, "polarisation_uC_per_cm2": {"r²SCAN+rVV10": 53.9, "r²SCAN": 51.9, "PBEsol": 54.3, "LDA": 56.8}, "steepest_slope_as_a_field_there_and_back_MV_per_cm": {"r²SCAN+rVV10": [18.5, 19.5], "r²SCAN": [19.8, 19.6], "PBEsol": [18.5, 18.5], "LDA": [18.6, 18.7]}, "reversed_state's_energy_meV_per_formula_unit": {"r²SCAN+rVV10": -1.1, "r²SCAN": -1.1, "PBEsol": -1.0, "LDA": -1.0}, "r²SCAN+rVV10": {"tetragonal_minimum": "yes", "anions'_mean_travel_against_the_cations_A": 0.573, "effective_charge_of_an_anion_over_that_travel_e": -1.95, "images": {"charge_switched_uC_per_cm2": [0.0, 7.2, 14.4, 21.7, 29.1, 35.6, 53.8, 72.9, 79.5, 86.6, 93.6, 100.6, 107.9], "energy_meV_per_formula_unit": [0.0, 10.4, 34.8, 61.3, 77.5, 80.9, 75.4, 81.6, 77.5, 61.5, 34.5, 9.5, -1.1], "largest_force_left_eV_per_A": 0.03}}, "top": {"r²SCAN+rVV10": {"a_b_c_A": [5.203, 5.055, 5.057], "volume_per_cation_site_A3": 33.26, "by_element": {"Lu": {"coordination": 7.2, "bond_A": 2.257, "bader_charge_e": 2.23}, "Hf": {"coordination": 6.4, "bond_A": 2.124, "bader_charge_e": 2.74}, "Ta": {"coordination": 5.0, "bond_A": 1.965, "bader_charge_e": 3.01}, "O": {"coordination": 3.2, "bond_A": 2.122, "bader_charge_e": -1.36}}, "mean_anion_shifts_from_fluorite_A": {"tetragonal_along_a": 0.292, "polar_along_c": -0.093, "antipolar_along_c": -0.06}}, "gap_eV": {"r²SCAN+rVV10": 4.41, "HSE06": 5.63}}}, "with the layers changing roles": {"motion": "The spacer layers turn polar as the polar ones turn into spacers. Halfway is the Pbcn structure, or the tetragonal one where the antipolar shift vanishes.", "barrier_meV_per_formula_unit": {"r²SCAN+rVV10": 87.3, "r²SCAN": 59.7, "PBEsol": 84.7, "LDA": 130.0, "HSE06": 45.8}, "HSE06_along_the_band": {"about": "The r²SCAN+rVV10 top is image 8, where the start is 0. HSE06 was run on each inner image whose r²SCAN+rVV10 energy over the start is positive and exceeds 80% of HSE06's at that top, and its highest counts as its top. Its own path wasn't relaxed.", "energy_by_image_meV_per_formula_unit": {"2": 31.0, "3": 44.2, "4": 40.3, "5": 14.7, "6": -6.9, "7": 15.4, "8": 42.4, "9": 45.8, "10": 31.5}}, "another_way": "In r²SCAN+rVV10 this band keeps an antipolar shift halfway, as the Pbcn structure does. A second band to the same state, begun by the tetragonal structure, has a barrier of 81.4 meV per formula unit. So this route's other values aren't for the lowest way to that state.", "polarisation_uC_per_cm2": {"r²SCAN+rVV10": 53.8, "r²SCAN": 51.9, "PBEsol": 54.3, "LDA": 56.8}, "steepest_slope_as_a_field_there_and_back_MV_per_cm": {"r²SCAN+rVV10": [16.2, 16.4], "r²SCAN": [18.6, 17.6], "PBEsol": [15.4, 15.9], "LDA": [20.7, 20.9]}, "reversed_state's_energy_meV_per_formula_unit": {"r²SCAN+rVV10": 0.1, "r²SCAN": 0.1, "PBEsol": 0.1, "LDA": 0.0}, "antipolar_shift_near_halfway_A": {"r²SCAN+rVV10": 0.4, "r²SCAN": 0.41, "PBEsol": 0.4, "LDA": 0.39}, "r²SCAN+rVV10": {"anions'_mean_travel_against_the_cations_A": 0.571, "effective_charge_of_an_anion_over_that_travel_e": -1.95, "images": {"charge_switched_uC_per_cm2": [0.0, 10.1, 20.9, 30.5, 39.1, 48.2, 53.8, 59.4, 68.7, 77.2, 86.8, 97.5, 107.6], "energy_meV_per_formula_unit": [0.0, 16.3, 51.8, 77.3, 86.0, 74.9, 63.1, 75.2, 87.3, 78.5, 52.0, 16.5, 0.1], "largest_force_left_eV_per_A": 0.04}}, "top": {"r²SCAN+rVV10": {"a_b_c_A": [5.512, 4.994, 5.123], "volume_per_cation_site_A3": 35.25, "by_element": {"Lu": {"coordination": 6.1, "bond_A": 2.206, "bader_charge_e": 2.23}, "Hf": {"coordination": 5.8, "bond_A": 2.086, "bader_charge_e": 2.74}, "Ta": {"coordination": 5.7, "bond_A": 1.985, "bader_charge_e": 3.06}, "O": {"coordination": 2.9, "bond_A": 2.085, "bader_charge_e": -1.37}}, "mean_anion_shifts_from_fluorite_A": {"tetragonal_along_a": 0.484, "polar_along_c": -0.09, "antipolar_along_c": 0.316}}, "gap_eV": {"r²SCAN+rVV10": 4.67, "HSE06": 5.85}}}, "across the cation planes": {"motion": "The threefold oxygens go on through a plane of cations, by the Pbcm structure. That moves charge the opposite way to the other two routes.", "barrier_meV_per_formula_unit": {"r²SCAN+rVV10": 165.8, "r²SCAN": 179.6, "LDA": 161.0, "HSE06": 196.4}, "polarisation_uC_per_cm2": {"r²SCAN+rVV10": 68.2, "r²SCAN": 69.4, "PBEsol": 67.8, "LDA": 67.4}, "steepest_slope_as_a_field_there_and_back_MV_per_cm": {"r²SCAN+rVV10": [18.5, 18.8], "r²SCAN": [19.5, 19.8], "LDA": [20.1, 21.4]}, "reversed_state's_energy_meV_per_formula_unit": {"r²SCAN+rVV10": 0.2, "r²SCAN": 0.2, "PBEsol": 0.1, "LDA": 0.1}, "no_field": "In PBEsol the band takes another way, or is too irregular for one.", "r²SCAN+rVV10": {"anions'_mean_travel_against_the_cations_A": 0.69, "effective_charge_of_an_anion_over_that_travel_e": -2.04, "images": {"charge_switched_uC_per_cm2": [0.0, 8.2, 18.9, 32.6, 49.0, 69.2, 88.5, 104.3, 117.8, 128.3, 136.3], "energy_meV_per_formula_unit": [0.0, 10.9, 45.5, 97.4, 146.0, 165.7, 145.5, 96.1, 43.9, 10.4, 0.2], "largest_force_left_eV_per_A": 0.05}}, "top": {"r²SCAN+rVV10": {"a_b_c_A": [5.252, 4.966, 4.958], "volume_per_cation_site_A3": 32.33, "by_element": {"Lu": {"coordination": 6.5, "bond_A": 2.225, "bader_charge_e": 2.21}, "Hf": {"coordination": 6.3, "bond_A": 2.118, "bader_charge_e": 2.72}, "Ta": {"coordination": 5.9, "bond_A": 2.012, "bader_charge_e": 3.02}, "O": {"coordination": 3.1, "bond_A": 2.105, "bader_charge_e": -1.36}}, "mean_anion_shifts_from_fluorite_A": {"tetragonal_along_a": 0.376, "polar_along_c": 0.625, "antipolar_along_c": 0.623}}, "gap_eV": {"r²SCAN+rVV10": 4.29, "HSE06": 5.41}}}}, "easiest_uniform_route": {"r²SCAN+rVV10": "with the layers changing roles or by the tetragonal structure (within 2 meV)", "r²SCAN": "with the layers changing roles", "note": "r²SCAN+rVV10 counts the second band with the layers changing roles. The other methods have only the first bands."}, "lowest_free_path_found": {"search": "PET-MAD relaxed 14 paths, towards 3 reversed states. The one that was kept, by its r²SCAN+rVV10 top, began as the route across the cation planes, taken by single rows of oxygen. It has 5 high summits in PET-MAD, of which r²SCAN+rVV10 refined 1. No path began from the second, lower band with the layers changing roles, which might have led to a lower one.", "barrier_meV_per_formula_unit": {"r²SCAN+rVV10": 59.5, "r²SCAN": 63.7, "PBEsol": 58.6, "LDA": 58.6}, "PET-MAD": {"deepest_well_on_the_way_under_both_polar_states_meV_per_formula_unit": 11}, "r²SCAN+rVV10": {"barrier_eV_per_cell": 1.9, "barrier_over_the_lowest_uniform_one": 0.73, "rows_of_oxygen_at_the_top": {"under a fifth of the way": 5, "on their way": 3, "over four fifths of the way": 0}}, "top": {"r²SCAN+rVV10": {"a_b_c_A": [5.227, 4.992, 5.043], "volume_per_cation_site_A3": 32.9, "by_element": {"Lu": {"coordination": 6.8, "bond_A": 2.222, "bader_charge_e": 2.22}, "Hf": {"coordination": 6.7, "bond_A": 2.129, "bader_charge_e": 2.73}, "Ta": {"coordination": 6.5, "bond_A": 2.041, "bader_charge_e": 3.04}, "O": {"coordination": 3.3, "bond_A": 2.123, "bader_charge_e": -1.36}}, "mean_anion_shifts_from_fluorite_A": {"tetragonal_along_a": 0.351, "polar_along_c": 0.449, "antipolar_along_c": 0.452}}, "gap_eV": {"r²SCAN+rVV10": 4.26, "HSE06": 5.42}}}, "changes": {"from": "HfO2, stress-free", "the barrier to uniform reversal by the tetragonal structure, in meV per formula unit": {"r²SCAN+rVV10": -4.0, "r²SCAN": 1.4, "PBEsol": -3.5, "LDA": -4.3, "HSE06": -5.1, "methods_agree_on_the_sign": "too close to tell"}, "the barrier to uniform reversal with the layers changing roles, in meV per formula unit": {"r²SCAN+rVV10": -5.5, "r²SCAN": -5.8, "PBEsol": -5.6, "LDA": -4.6, "HSE06": -6.2, "methods_agree_on_the_sign": "yes"}, "the barrier to uniform reversal across the cation planes, in meV per formula unit": {"r²SCAN+rVV10": -1.9, "r²SCAN": -2.4, "LDA": -5.2, "HSE06": -3.7, "methods_agree_on_the_sign": "too close to tell among these, but there is no value in PBEsol"}, "the barrier on the lowest free path found, in meV per formula unit": {"r²SCAN+rVV10": -1.4, "PBEsol": -1.4, "LDA": -1.1, "HSE06": -2.0, "methods_agree_on_the_sign": "too close to tell"}, "the polarisation that reverses by the tetragonal structure, in μC/cm²": {"r²SCAN+rVV10": 0.0, "r²SCAN": -0.3, "PBEsol": -0.1, "LDA": -0.1, "methods_agree_on_the_sign": "too close to tell"}, "the polarisation that reverses across the cation planes, in μC/cm²": {"r²SCAN+rVV10": 0.0, "r²SCAN": 0.1, "PBEsol": 0.1, "LDA": 0.0, "methods_agree_on_the_sign": "too close to tell"}}, "r²SCAN+rVV10_structure_at_the_top_by_the_tetragonal_structure": {"cell_A": [[10.407, 0.0, 0.0], [0.0, 10.111, 0.0], [0.0, 0.0, 10.114]], "fractional_positions": {"Lu": "0.9995 0.9963 0.0207", "Hf": "0.9942 0.0008 0.5230; 0.9973 0.2436 0.2713; 0.0026 0.2464 0.7766; 0.9982 0.4960 0.0259; 0.9918 0.5042 0.5298; 0.0070 0.7506 0.2738; 0.0075 0.7463 0.7799; 0.2553 0.0026 0.2745; 0.2560 0.0052 0.7786; 0.2447 0.2483 0.0270; 0.2431 0.2432 0.5289; 0.2531 0.4973 0.7746; 0.2506 0.7492 0.0241; 0.2409 0.7476 0.5254; 0.4948 0.0050 0.0251; 0.4928 0.0020 0.5250; 0.5096 0.2473 0.2770; 0.5054 0.2485 0.7766; 0.5012 0.5024 0.0219; 0.4996 0.4996 0.5247; 0.5079 0.7508 0.2712; 0.4988 0.7479 0.7717; 0.7566 0.9977 0.2711; 0.7538 0.0013 0.7742; 0.7460 0.2454 0.0252; 0.7468 0.2460 0.5267; 0.7592 0.5031 0.2751; 0.7551 0.5033 0.7777; 0.7449 0.7537 0.0177; 0.7418 0.7489 0.5257", "Ta": "0.2549 0.4976 0.2785", "O": "0.1493 0.1194 0.1499; 0.1006 0.1283 0.4001; 0.1468 0.1109 0.6444; 0.1119 0.1292 0.8943; 0.0948 0.3629 0.1422; 0.1665 0.3759 0.3887; 0.0940 0.3624 0.6376; 0.1535 0.3759 0.8949; 0.1645 0.6098 0.1530; 0.1004 0.6217 0.4015; 0.1471 0.6153 0.6509; 0.1028 0.6253 0.9081; 0.1046 0.8524 0.1356; 0.1571 0.8729 0.3874; 0.0853 0.8551 0.6283; 0.1550 0.8687 0.8816; 0.3989 0.1427 0.1424; 0.3521 0.1350 0.3946; 0.3960 0.1344 0.6452; 0.3560 0.1331 0.8964; 0.3379 0.3983 0.1374; 0.4112 0.3926 0.3773; 0.3440 0.3856 0.6338; 0.4053 0.3835 0.8883; 0.4094 0.6451 0.1290; 0.3432 0.6333 0.3786; 0.3980 0.6371 0.6302; 0.3507 0.6337 0.8827; 0.3465 0.8939 0.1324; 0.4083 0.8846 0.3833; 0.3375 0.8874 0.6340; 0.4042 0.8847 0.8856; 0.6458 0.1198 0.1485; 0.6018 0.1166 0.3984; 0.6459 0.1188 0.6481; 0.6037 0.1210 0.8978; 0.5921 0.3667 0.1353; 0.6609 0.3637 0.3855; 0.5930 0.3638 0.6350; 0.6552 0.3677 0.8872; 0.6571 0.6202 0.1440; 0.5983 0.6174 0.3927; 0.6467 0.6165 0.6456; 0.6016 0.6210 0.8923; 0.5973 0.8706 0.1344; 0.6582 0.8619 0.3821; 0.5881 0.8641 0.6322; 0.6494 0.8681 0.8830; 0.8909 0.1279 0.1505; 0.8498 0.1270 0.3989; 0.8986 0.1334 0.6462; 0.8521 0.1305 0.8938; 0.8439 0.3785 0.1376; 0.9127 0.3827 0.3877; 0.8419 0.3864 0.6359; 0.9056 0.3809 0.8869; 0.9111 0.6160 0.1624; 0.8495 0.6260 0.4090; 0.8957 0.6314 0.6578; 0.8524 0.6216 0.9100; 0.8476 0.8709 0.1396; 0.9086 0.8846 0.3812; 0.8363 0.8927 0.6250; 0.8943 0.8738 0.8785"}}, "notes_on_the_results": {"doubts": ["In PBEsol the band across the cation planes settled on another way than in r²SCAN+rVV10, so its top (165.3 meV per formula unit) isn't counted as this route's barrier."]}, "run_times": ["tighter r²SCAN+rVV10 relaxations of the phases in our DFT code, 15 runs (96 atoms): 84 to 259 s each on 8 vCPUs (Intel Xeon).", "one route's r²SCAN+rVV10 relaxations and elastic bands in our DFT code, with starts and steps from PET-MAD, 4 runs (96 atoms): 920 to 2,293 s each on 8 vCPUs (AMD EPYC, Intel Xeon).", "a search for paths with PET-MAD, and its r²SCAN+rVV10 saddles in our DFT code, 2 runs (96 atoms): 1,503 to 1,651 s each on 16 vCPUs (AMD EPYC).", "r²SCAN+rVV10 single points in our DFT code, with a search for lower electronic states and Bader charges (96 atoms): 1,303 s on 16 vCPUs (AMD EPYC).", "the phases, bands and saddle relaxed again in r²SCAN, in our DFT code, with steps from PET-MAD (96 atoms): 2,627 s on 8 vCPUs (AMD EPYC).", "tighter r²SCAN relaxations of the phases in our DFT code (96 atoms): 533 s on 8 vCPUs (Intel Xeon).", "r²SCAN single points in our DFT code, with a search for lower electronic states (96 atoms): 614 s on 16 vCPUs (AMD EPYC).", "the phases, bands and saddle relaxed again in PBEsol, in our DFT code, with steps from PET-MAD (96 atoms): 2,543 s on 8 vCPUs (AMD EPYC).", "tighter PBEsol relaxations of the phases in our DFT code (96 atoms): 488 s on 8 vCPUs (Intel Xeon).", "PBEsol single points in our DFT code, with a search for lower electronic states (96 atoms): 143 s on 16 vCPUs (AMD EPYC).", "the phases, bands and saddle relaxed again in LDA, in our DFT code, with steps from PET-MAD (96 atoms): 2,241 s on 8 vCPUs (AMD EPYC).", "tighter LDA relaxations of the phases in our DFT code (96 atoms): 387 s on 8 vCPUs (Intel Xeon).", "LDA single points in our DFT code, with a search for lower electronic states (96 atoms): 174 s on 16 vCPUs (AMD EPYC).", "HSE06 single points in our DFT code, with a search for lower electronic states (96 atoms): 80 s on one H200.", "r²SCAN+rVV10 single points in our DFT code, with a search for lower electronic states and Berry phases (96 atoms): 1,988 s on 16 vCPUs (AMD EPYC).", "r²SCAN single points in our DFT code, with a search for lower electronic states and Berry phases (96 atoms): 1,651 s on 16 vCPUs (AMD EPYC).", "PBEsol single points in our DFT code, with a search for lower electronic states and Berry phases (96 atoms): 268 s on 16 vCPUs (AMD EPYC).", "LDA single points in our DFT code, with a search for lower electronic states and Berry phases (96 atoms): 472 s on 16 vCPUs (AMD EPYC).", "r²SCAN+rVV10 single points in our DFT code, with a search for lower electronic states, 3 runs (96 atoms): 162 to 241 s each on 16 vCPUs (AMD EPYC, Intel Xeon).", "HSE06 single points in our DFT code, with a search for lower electronic states (96 atoms): 87 s on one H100."]}